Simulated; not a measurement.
{"formula": "AgGaS2", "space_group": "I-42d", "property": "point defect", "of": {"defect": "N on S's site"}, "method": {"name": "r²SCAN supercell at one k-point, searched from several starting structures in PBEsol, corrected for its size, and set against HSE06's band edges, with the energies of the states that are stable or nearly so from a larger supercell of 96 atoms", "program": "VASP 6.6.1, with our DFT code for the band edges and the permittivity, and pydefect 0.10.1 for the correction", "known_error": "Twenty-four acceptors' levels were 0.26 eV from measured ones on average, and mostly too deep; formation energies were 0.5 eV off for Schottky and Frenkel pairs, nearly all in halides, and a like calculation of neutral oxygen vacancies was 0.8 eV off; those tests had no larger supercell, with which 21 acceptors' error fell from 0.22 to 0.16 eV."}, "notes": ["N₂ is taken as no richer than at 1000 K and 1 bar, and all else is at 0 K.", "The remaining notes are on the crystal's structure and ground state.", "r²SCAN puts Cu's and Ag's filled d levels too high, so such a compound's gap is typically 0.6 to 1.1 eV too narrow, and can close."], "caution": "Some of these results are doubtful; see the notes after them.", "structure": {"cell": {"a": 5.756, "c": 10.392}, "sites": [["Ag", "4a", 0, 0, 0], ["Ga", "4b", 0, 0, 0.5], ["S", "8d", 0.2893, 0.25, 0.125]], "relaxed_in": "r²SCAN", "starting_structure": "a calculated one from the Materials Project"}, "values": {"host_band_gap_eV": 2.25, "stable_charges": [0, -1], "transition_levels": [{"charges": "0/-1", "above_valence_band_eV": 0.75, "below_conduction_band_eV": 1.5}], "formation_energy_with_fermi_level_at_valence_band_top_eV": {"+2": 3.46, "+1": 3.27, "0": 2.77, "-1": 3.52}, "formation_energy_with_fermi_level_in_mid_gap_eV": 2.4, "growth_for_these_energies": {"favours_the_defect": "most", "chemical_potentials_from_elements_at_0_K_eV": {"N": -1.03, "S": -0.98}, "in_equilibrium_with": ["elemental Ag", "N₂ gas at 1000 K and 1 bar", "solid GaS from the Materials Project"]}, "unpaired_electrons": {"0": 1, "-1": 0}}, "ground_state": {"method": "r²SCAN", "program": "our DFT code", "energy_above_hull_meV_per_atom": 0, "magnetic_order": "none"}, "notes_on_the_results": {"notes": ["Charges from +3 to −1 were calculated, in a supercell of 48 atoms whose images lie 10.5 Å apart. There, at one mean-value k-point, away from Γ, VASP relaxed 68 defect structures with PBEsol, and then, with r²SCAN, the best at each charge that the defect held. A relaxation stops, often at its first step in the second functional, once it is predicted to gain under 4 meV more in the first or 8 meV in the second, and that gain is counted. One that runs out of steps may have up to 50 meV left. The size correction (after Kumagai and Oba) uses a static permittivity of 9.0 to 9.1 by axis. Each of two sites of S had its own search through the charges. The numbers here are for the site S, on which the defect costs least in r²SCAN, to within 0.05 eV, at a charge of 0.", "Aligned by the mean electrostatic potential, HSE06's valence-band top lies 0.49 eV below r²SCAN's, and its conduction-band bottom 0.22 eV above r²SCAN's, whose gap is 1.55 eV with the supercell's settings. Unless it is said below, a deep level stays put while those edges move, so its depth changes by that edge's shift.", "With r²SCAN, VASP also relaxed the states that are stable or nearly so in a larger supercell, of 96 atoms whose images lie 13.2 Å apart, and corrected them likewise. That changed their energies by −0.03 eV at 0, −0.04 eV at 0 with the hole trapped and −0.01 eV at −1. The results include those changes, while the structures, the relaxation that follows a capture and any other state's energy are the first cell's. Counting from the valence-band top, the first cell alone gave (0/−1) at 0.73 eV.", "At a charge of −1, it has 2 Ga at 1.87 Å and 2 Ag at 2.25 Å, where S had 2 Ga at 2.29 Å and 2 Ag at 2.56 Å. At a charge of 0, with one unpaired electron and 65% of the atoms' spin on one N and two Ag, it has 2 Ga at 1.91 Å and 2 Ag at 2.23 Å, where S had 2 Ga at 2.29 Å and 2 Ag at 2.56 Å.", "At a charge of +1 it or the atoms near it can rearrange, but the best such structure that was found misses being stable by 0.50 eV where it comes nearest: it has 1 S at 1.81 Å, 2 Ga at 1.95 to 2.00 Å and 1 Ag at 2.40 Å, where S had 2 Ga at 2.29 Å and 2 Ag at 2.56 Å (of which 1 Ag is now 4.19 Å away), and lies 1.1 Å off the site, and one S atom has moved 1.0 Å towards the defect's site.", "The following capture's numbers are only for information, and aren't settled, since its level may in truth be shallow. At a charge of 0 the defect can capture an electron from the conduction-band bottom, which frees 1.49 eV. The atoms then move, by 2.8 amu^½ Å in mass-weighted distance, and give 0.20 eV to phonons, so the emission peaks at 1.30 eV. Of that relaxation, 0.09 eV is the correction for the cell's size, mostly for the ions' polarisation beyond it. The motion and its forces are only those within the cell. By the forces that set off that motion, the phonons' mean energy is 40 meV, and so the Huang–Rhys factor is 4.9. That makes the band 0.21 eV wide at half its height in the cold, and 0.26 eV at 300 K. The two states' parabolas cross 2.1 eV up, which is the classical barrier to capture without light. Any error in HSE06's gap passes into these energies.", "At a charge of +3, +1 and 0 at least one starting structure didn't settle, or rearranged the whole cell, and is left out.", "The levels on the other site are only for information, and are from r²SCAN's energies in the first supercell, counted from HSE06's valence-band top. On S it costs as much in mid-gap, and has (0/−1) at 0.74 eV.", "With the Fermi level at the valence-band top, the formation energy is 4.08 eV at a charge of +3. By these runs that charge is never stable, and in a larger cell the defect may not keep it.", "The depth of the level (0/−1) is nearly all the valence-band top's move to HSE06's and the size correction, so it may in truth be shallow. Only the nearest neighbours are listed, so longer bonds may be left out.", "The remaining notes are on the crystal's structure and ground state.", "The crystal's relaxation began in space group Cc with 8 atoms in the primitive cell, and ended within 0.03 Å of the higher symmetry of space group I-42d."]}, "run_times": {"this_property": ["Our DFT code, r²SCAN single point, 2 runs (8 atoms): 5 s (60 k-points) and 11 s (245 k-points) on 4 vCPUs (AMD EPYC).", "Our DFT code, HSE06 single point with band energies (8 atoms, 60 k-points, bands at 5 k-points): 75 s on 16 vCPUs (AMD EPYC).", "Our DFT code, r²SCAN single point with band energies (8 atoms, 5×5×5 k-mesh, bands at 4 k-points): 12 s on 4 vCPUs (AMD EPYC).", "Our DFT code, r²SCAN DFPT Γ-point phonons, permittivity and Born charges with their ground state (8 atoms, 100 k-points, further k-points of its own for the field's response): 51 s on 16 vCPUs (AMD EPYC).", "pydefect, finite-size charge corrections, 80 runs: 2 to 4 s each on 4 vCPUs, summing to 3.2 min.", "Its runs, timed or not, include those on the perfect crystal, and any on an element, but not those behind its hull of competing phases."]}}